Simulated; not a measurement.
{"formula": "Rb2U3NpO12", "space_group": "C2/m", "property": "Bader charges", "method": {"name": "r²SCAN+U (U = 1 eV on uranium and 1 eV on Np), with Bader's analysis of the density", "program": "our DFT code", "known_error": "In our tests on over 100 crystals, our DFT code's and VASP's mean charges of an element differed by 0.01 e in the median, and by about 0.3 e at most, in perchlorates, where our DFT code's match a calculation with all the electrons."}, "notes": ["Sites are numbered by element in the order of the structure's list, and are given only where an element's atoms differ by 0.05 e or more.", "A Bader charge is not an oxidation state: in a salt it's usually smaller, and in an alloy it also counts how the atoms share the space.", "Our own script averages the atoms' charges, and gives any maximum of the density on a bond between two like atoms of a non-metal or metalloid to those atoms.", "The values leave out spin–orbit coupling.", "The remaining notes are on the crystal's structure and ground state.", "The ground state's moments on uranium and neptunium are the spins alone, without the orbital moments that spin–orbit coupling brings. The real moments on uranium and neptunium, and their order, may be quite different, or they may vanish.", "In our tests on UO₂, CeO₂ and CeF₃, the gap in r²SCAN+U was about 1 to 3 eV too narrow (against the measured gaps in Chen and Kaltsoyannis, J. Phys. Chem. C 126, 11426, 2022; Lukens et al., Chemical Science, 2023; and Itoh et al., Journal of Luminescence, 2009).", "With spin–orbit coupling a gap in r²SCAN+U is usually too narrow, so it needn't be nearer the real one than the gap without.", "r²SCAN+U can choose the wrong magnetic order, or give one to a crystal that really has none.", "With a U, an order of the f orbitals can distort a crystal far more than it really does."], "caution": "The crystal's structure or ground state is in some doubt; see the notes after the results.", "structure": {"cell": {"a": 13.711, "b": 7.985, "c": 7.928, "beta": 124.53}, "sites": [["Rb", "4i", 0.3498, 0, 0.6796], ["U", "2a", 0, 0, 0], ["U", "4e", 0.25, 0.25, 0], ["Np", "2c", 0, 0, 0.5], ["O", "4i", 0.0665, 0, 0.3391], ["O", "4i", 0.3124, 0, 0.0448], ["O", "8j", 0.1232, 0.188, 0.0686], ["O", "8j", 0.135, 0.196, 0.7075]], "relaxed_in": "r²SCAN+U (U = 1 eV on uranium and 1 eV on Np)", "starting_structure": "a calculated one from the Alexandria database"}, "values": {"mean_charges_e": {"Rb": 0.92, "U": 2.99, "Np": 2.75, "O": -1.13}, "charges_of_unlike_sites_e": {"U1": 2.87, "U2": 3.05, "O1": -1.1, "O2": -1.13, "O3": -1.17, "O4": -1.11}, "mean_basin_volumes_Å3": {"Rb": 31.3, "U": 14.9, "Np": 15.7, "O": 17.7}}, "ground_state": {"method": "r²SCAN+U", "program": "our DFT code", "energy_above_hull_meV_per_atom": 55, "magnetic_order": "ferrimagnetic", "kind_of_order_is_decided_in_this_method": false}, "notes_on_the_results": {"notes": ["The basins leave out 6% of the cell, where the density is under 0.001 electrons per bohr³.", "The remaining notes are on the crystal's structure and ground state.", "The crystal's relaxation moved far from the starting structure.", "The crystal's relaxation began in space group R-3m with 18 atoms in the primitive cell, and didn't keep that symmetry.", "The magnetic order is undecided, since the lowest states are too close to rank with confidence."]}, "run_times": {"this_property": ["Our DFT code, r²SCAN+U single point with Bader charges (18 atoms, 128 k-points, spin-polarised): 39 s on 16 vCPUs (AMD EPYC)."]}}